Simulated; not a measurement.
{"material": "Hf0.5Zr0.5O2 with Sc on 18.8% of the cation sites and compensating vacancies on 4.69% of the O sites, stress-free", "series": ["Hf0.5Zr0.5O2 with 6 X on cation sites and 3 anion vacancies, in a cell of 32 formula units, stress-free: the element X changes", "Hf0.5Zr0.5O2 with 2n Sc on cation sites and n anion vacancies, in a cell of 32 formula units, stress-free: the number n changes", "Fluorite oxides with 6 Sc on cation sites and 3 anion vacancies, in a cell of 32 formula units, stress-free: the host changes"], "method": "Plane-wave PAW DFT in our DFT code, with static nuclei, in a neutral periodic cell of 32 formula units, Hf13Zr13Sc6O61. Structures were searched with the learned potential PET-MAD, which also proposed the steps, and relaxed on r²SCAN+rVV10's forces at the k-point (¼, ¼, ¼). Values in r²SCAN, PBEsol and LDA are each relaxed again in that functional, on its own lattice, and HSE06's are single points on the r²SCAN+rVV10 structures. Energies, gaps and charges are taken on four k-points that include Γ, after a search for lower electronic states, which also tries spin in the main method, and in the others if the gap is narrow. A gap is between the last filled and the first empty level there, a defect's included. The smooth cutoff is centred at 570 eV, or 510 eV in HSE06. The cell's edges are free and its angles held. The polar phase's long axis is a, its polar and spacer layers alternate along b, and its polar axis is c. Space groups are those of the pure oxides. The starting state was tested for a plateau by relaxing its atoms further, towards 0.001 eV/Å, and then its cell if they moved, and any fall of over 0.5 meV per formula unit was kept. The reversed states and any minimum on a route weren't tested so. The cations are in one fixed quasi-random arrangement. Coordinations are Hoppe's effective ones, with their weighted bond lengths. The dopants' and vacancies' sites aren't searched again in the reversed state, so it can differ in energy. Uniform reversal is a climbing elastic band on which the rows of anions along c are held in step, as is the ions' net shift along a and b. The atoms are otherwise free. A barrier is its top over the starting state. That top wasn't tested for a second unstable direction, so a lower way may lie beside it. The polarisation is half the charge that a reversal moves along c, by Berry phases. Those phases, and the images' and the reversed state's energies, are at (¼, ¼, ¼). The steepest slope is the field along c at which the band's own path would run downhill throughout. Nothing is relaxed in a field, so it only estimates the intrinsic coercive field. Real films switch by nuclei and moving walls, at lower fields.", "known_errors": ["The checks against measurements give mean differences, for r²SCAN+rVV10 unless another method is named. Our marks were set beforehand. A value's is in brackets, and changes between compositions or stresses have to be within 50% of their size, with 80% going the right way.", "The polarisation by the tetragonal route, against spontaneous ones inferred from Y-doped HfO2 films: 12% off on 3 values (mark 20%). This met our marks.", "That polarisation, against √3 times the remanent one of (111) HfO2 films with Ce, Y or Zr: 2.1 times as large on 5 values (mark 20%); the changes are 46% off; 2 of 2 go the right way. This missed our marks. A remanent value counts only the part of a film that is polar and switches.", "The steepest slope of a uniform reversal's energy against its polarisation, on the route where it's least, against the coercive fields along c of (111) HfO2 films with Ce, Y or Zr: 7.7 times as large on 5 values (mark 50%). This missed our marks. Films switch by nuclei and moving walls.", "Barriers have no measured values. Other dopants weren't checked, nor the effects of vacancies or strain.", "VASP's r²SCAN+rVV10 differs by 4% on 22 barriers (of 74 meV per formula unit on average).", "In undoped crystals, on 24 barriers (of 106 meV per formula unit on average), the differences from the RPA are 5% for r²SCAN+rVV10, 7% for r²SCAN, 5% for PBEsol, 9% for LDA and 12% for HSE06.", "The free path is searched twice, the second time harder, and the lower sound one is kept. ", "Our DFT code warns that the Berry phases' mesh is coarse, but 2×2×4 k-points changed 15 polarisations by 0.3% at most.", "Another quasi-random arrangement of the dopants changed 48 uniform barriers by 11% on average, and 37 meV per formula unit at most."], "doubts": ["Some of these results are doubtful; see the notes after them."], "starting_state": {"r²SCAN+rVV10": {"a_b_c_A": [5.176, 5.054, 5.077], "volume_per_cation_site_A3": 33.2, "by_element": {"Sc": {"coordination": 6.3, "bond_A": 2.144, "bader_charge_e": 2.12}, "Hf": {"coordination": 6.5, "bond_A": 2.122, "bader_charge_e": 2.72}, "Zr": {"coordination": 6.6, "bond_A": 2.14, "bader_charge_e": 2.68}, "O": {"coordination": 3.5, "bond_A": 2.135, "bader_charge_e": -1.36}}, "mean_anion_shifts_from_fluorite_A": {"tetragonal_along_a": 0.263, "polar_along_c": 0.188, "antipolar_along_c": 0.182}}, "gap_eV": {"r²SCAN+rVV10": 4.18, "HSE06": 5.33}}, "uniform_reversal": {"by the tetragonal structure": {"motion": "The threefold oxygens go back through their fluorite sites, and the same layers end polar.", "no_band_to_a_reversed_state": "In r²SCAN+rVV10 the reversed state distorted past our own limits for counting it as that phase, or changed its variant. It ended 0.30 Å rms from the pure polar phase, with 3 atoms over 0.7 Å from its sites, and 44% of the way to the tetragonal phase.", "r²SCAN+rVV10": {"tetragonal_minimum": "a distorted one, in which only 43% of the Hf and Zr that could have eight bonds keep them", "anions'_mean_travel_against_the_cations_A": 0.214, "effective_charge_of_an_anion_over_that_travel_e": -1.98, "images": {"charge_switched_uC_per_cm2": [0.0, 6.9, 14.3, 19.9, 27.7, 34.8, 39.0], "energy_meV_per_formula_unit": [0.0, 5.5, 12.0, 3.8, -8.9, -28.1, -39.5], "largest_force_left_eV_per_A": 0.05}}, "top": {"r²SCAN+rVV10": {"a_b_c_A": [5.148, 5.066, 5.073], "volume_per_cation_site_A3": 33.07, "by_element": {"Sc": {"coordination": 6.1, "bond_A": 2.142, "bader_charge_e": 2.12}, "Hf": {"coordination": 6.5, "bond_A": 2.125, "bader_charge_e": 2.73}, "Zr": {"coordination": 6.7, "bond_A": 2.147, "bader_charge_e": 2.69}, "O": {"coordination": 3.5, "bond_A": 2.138, "bader_charge_e": -1.36}}, "mean_anion_shifts_from_fluorite_A": {"tetragonal_along_a": 0.223, "polar_along_c": 0.107, "antipolar_along_c": 0.099}}, "gap_eV": {"r²SCAN+rVV10": 4.22, "HSE06": 5.37}}}, "with the layers changing roles": {"motion": "The spacer layers turn polar as the polar ones turn into spacers. Halfway is the Pbcn structure, or the tetragonal one where the antipolar shift vanishes.", "no_band_to_a_reversed_state": "In r²SCAN+rVV10 the reversed state relaxed to a structure nearer to the cubic phase. It ended 0.39 Å rms from the pure cubic phase, with 6 atoms over 0.7 Å from its sites, and 22% of the way to the antipolar phase."}, "across the cation planes": {"motion": "The threefold oxygens go on through a plane of cations, by the Pbcm structure. That moves charge the opposite way to the other two routes.", "no_band_to_a_reversed_state": "In r²SCAN+rVV10 the reversed state relaxed to a structure nearer to the tetragonal phase. It ended 0.34 Å rms from the pure tetragonal phase, with 4 atoms over 0.7 Å from its sites, and 44% of the way to the polar phase."}}, "notes_on_the_results": {"doubts": ["The cell that is listed as the polar phase is strongly distorted, and lies 33% of the way to the tetragonal phase. The other energies count from it.", "Of two searches for the stress-free polar phase, before any neutral vacancy was added, the less distorted cell was kept, which lay 33% of the way to another phase or variant. The other, at 35%, was 9 meV per formula unit lower in r²SCAN+rVV10.", "In LDA, the polar phase relaxed to a structure nearer to the tetragonal phase. It ended 0.29 Å rms from the pure tetragonal phase, with 1 atom over 0.7 Å from its sites, and 22% of the way to the antipolar phase."]}, "run_times": ["tighter r²SCAN+rVV10 relaxations of the phases in our DFT code, 12 runs (93 atoms): 48 to 222 s each on 8 vCPUs (AMD EPYC, Intel Xeon).", "one route's r²SCAN+rVV10 relaxations and elastic bands in our DFT code, with starts and steps from PET-MAD, 3 runs (93 atoms): 302 to 755 s each on 4 vCPUs (AMD EPYC).", "r²SCAN+rVV10 single points in our DFT code, with a search for lower electronic states and Bader charges (93 atoms): 499 s on 16 vCPUs (AMD EPYC).", "the phases, bands and saddle relaxed again in r²SCAN, in our DFT code, with steps from PET-MAD (93 atoms): 226 s on 8 vCPUs (AMD EPYC).", "tighter r²SCAN relaxations of the phases in our DFT code (93 atoms): 404 s on 8 vCPUs (AMD EPYC).", "r²SCAN single points in our DFT code, with a search for lower electronic states (93 atoms): 199 s on 16 vCPUs (AMD EPYC).", "the phases, bands and saddle relaxed again in PBEsol, in our DFT code, with steps from PET-MAD (93 atoms): 160 s on 8 vCPUs (AMD EPYC).", "tighter PBEsol relaxations of the phases in our DFT code (93 atoms): 303 s on 8 vCPUs (AMD EPYC).", "PBEsol single points in our DFT code, with a search for lower electronic states (93 atoms): 55 s on 16 vCPUs (AMD EPYC).", "the phases, bands and saddle relaxed again in LDA, in our DFT code, with steps from PET-MAD (93 atoms): 316 s on 8 vCPUs (AMD EPYC).", "tighter LDA relaxations of the phases in our DFT code (93 atoms): 231 s on 8 vCPUs (AMD EPYC).", "LDA single points in our DFT code, with a search for lower electronic states (93 atoms): 35 s on 16 vCPUs (AMD EPYC).", "HSE06 single points in our DFT code, with a search for lower electronic states (93 atoms): 41 s on one H200.", "r²SCAN+rVV10 single points in our DFT code, with a search for lower electronic states and Berry phases (93 atoms): 280 s on 8 vCPUs (AMD EPYC).", "r²SCAN+rVV10 single points in our DFT code, with a search for lower electronic states, 2 runs (93 atoms): 145 to 147 s each on 8 vCPUs (AMD EPYC)."]}